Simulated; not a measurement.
{"formula": "Sc5Si1.5Ga1.5", "space_group": "P6_3/mcm", "property": "random alloy", "of": {"alloy": "Sc5(Si1-xGax)3", "x": 0.5}, "method": {"name": "r²SCAN on a special quasirandom cell of 64 atoms, at 0 K and without the entropy of mixing", "program": "The DFT code, and icet 4.0 for the arrangement", "known_error": "We have no test on such alloys, and in our tests on eight alloys of two metals, the mixing energy missed the measured or fitted one by 17 meV per atom on average, and by 48 in Cu–Au."}, "notes": ["Neither end member was found to have moments, and the cell was calculated without spin."], "values": {"mixing_energy_meV_per_atom": -5.9, "interaction_parameter_eV_per_shared_site": -0.063, "formation_energy_eV_per_atom": -0.704, "density_g_per_cm3": 3.8, "volume_Å3_per_atom": 20.28, "volume_above_vegards_law_percent": -0.1}, "structure": {"cell": {"a": 7.953, "c": 5.925}, "sites": [["Sc", "4d", "1/3", "2/3", 0], ["Sc", "6g", 0.2409, 0, 0.25], [{"Si": 0.5, "Ga": 0.5}, "6g", 0.6018, 0, 0.25]], "relaxed_in": "r²SCAN", "starting_structure": "one between the relaxed Sc5Si3 and Sc5Ga3, both begun in the structure of Sc5Si3, which is a calculated one from the Materials Project"}, "ground_state": {"method": "r²SCAN", "program": "dft", "energy_above_hull_meV_per_atom": 4}, "notes_on_the_results": {"notes": ["By a learned potential, Sc5Ga3 would distort in this structure and gain 11 meV per atom. Its energy and volume leave that out, while the alloy's cell was free to distort, so the mixing energy may be too low, and the departure from Vegard's law may be the distortion's.", "Among measured and predicted phases the hull is of Sc5Si3 (P6_3/mcm), Sc3Ga2 (I4/mcm) and Sc2Ga (P6_3/mmc), and lies 10 meV per atom below the end members in this structure, from which the mixing energy is taken.", "The mixing energy takes the end members on the cell's own k-points, and would be −5.8 meV per atom with them on their usual meshes. In our tests on small cells of metals, the k-points left errors of up to 4 meV per atom in the mixing energy.", "The structure is the supercell's average, in Sc5Si3's symmetry, and the atoms lie up to 0.30 Å from its sites. A learned potential took the relaxation's first steps, and DFT finished it.", "The formation energy is relative to hcp Sc (ferromagnetic in r²SCAN, unlike the real metal; the moments lower that metal by about 40 meV per Sc atom), diamond Si and α-Ga."]}, "run_times": {"this_property": ["r²SCAN single point, 7 runs (16 atoms): from 8 s (150 k-points, light settings) to 27 s (150 k-points, spin-polarised, light settings) on 4 vCPUs (AMD EPYC), summing to 1.8 min.", "r²SCAN single point, 6 runs: from 8 s (16 atoms, 441 k-points) to 37 s (32 atoms, 108 k-points, spin-polarised, light settings) on 16 vCPUs (AMD EPYC), summing to 1.9 min.", "r²SCAN relaxation (16 atoms, 175 k-points, 3 steps): 6 s on 16 vCPUs (AMD EPYC).", "r²SCAN single point with band energies (16 atoms, 175 k-points, bands at 92 k-points): 11 s on 16 vCPUs (AMD EPYC).", "The learned potential PET-MAD, first guess at the structure, which DFT may not use (16 atoms): 21 s on 4 vCPUs (Intel Xeon).", "r²SCAN single point, 9 runs (16 atoms): from 17 s (150 k-points, light settings) to 50 s (150 k-points, spin-polarised, light settings) on 4 vCPUs (AMD EPYC), summing to 4.8 min.", "r²SCAN single point, 12 runs: from 16 s (16 atoms, 150 k-points, spin-polarised, light settings) to 3.0 min (64 atoms, 84 k-points) on 16 vCPUs (AMD EPYC), summing to 12 min.", "r²SCAN relaxation, 3 runs: from 25 s (16 atoms, 150 k-points, spin-polarised, 5 steps) to 4.9 min (64 atoms, 40 k-points, 7 steps) on 16 vCPUs (AMD EPYC), summing to 5.7 min.", "r²SCAN single point with band energies (16 atoms, 175 k-points, bands at 78 k-points): 14 s on 16 vCPUs (AMD EPYC).", "The learned potential PET-MAD, relaxations of the shaken end members, with the choice of their supercell (64 atoms): 66 s on 4 vCPUs (AMD EPYC).", "icet and the learned potential PET-MAD, search for a special quasirandom structure, and its relaxation to start DFT from (64 atoms): 51 s on 4 vCPUs (Intel Xeon).", "r²SCAN relaxation, unconverged (64 atoms, 40 k-points, 6 steps): 6.3 min on 16 vCPUs (AMD EPYC).", "Together these used 7.7 vCPU-hours.", "Its runs, timed or not, include those on its pure end members."]}}